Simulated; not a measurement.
{"formula": "MgZnSnSe4", "space_group": "I-4", "property": "Raman spectrum", "method": {"name": "harmonic modes at Γ, from force constants by displacements in r²SCAN+rVV10, and Born charges and Raman tensors by perturbation theory in r²SCAN, with Placzek's formula for a powder's areas at 532 nm and 300 K, off resonance", "program": "The DFT code, with our own scripts for the modes, their symmetries and their areas", "known_error": "In our tests on 40 insulators, half of 110 measured Raman lines were met within 1.4%, and nine in ten within 7%; the line of largest area was the one that is measured strongest in 8 of 10 crystals (whose spectra we took from memory), and no efficiency was set against a measured one."}, "notes": ["Strongest means of largest area. Widths aren't calculated, and a narrow line may stand taller.", "Only a few kinds of bond are examined in naming a mode's motion, so it may also stretch others.", "Stability away from Γ wasn't calculated.", "The values leave out spin–orbit coupling.", "The remaining notes are on the crystal's structure and ground state.", "The gap in r²SCAN+rVV10 is typically 20 to 30% too narrow, by our tests.", "With spin–orbit coupling a gap in r²SCAN+rVV10 is usually too narrow, so it needn't be nearer the real one than the gap without."], "caution": "Some of these results are doubtful; see the notes after them.", "structure": {"cell": {"a": 5.737, "c": 11.21}, "sites": [["Mg", "2a", 0, 0, 0], ["Zn", "2c", 0, 0.5, 0.25], ["Sn", "2b", 0, 0, 0.5], ["Se", "8g", 0.2352, 0.259, 0.6395]], "relaxed_in": "r²SCAN+rVV10", "starting_structure": "a calculated one from the Alexandria database"}, "values": {"lines_allowed_by_symmetry": 13, "strongest_line_cm-1": 198, "strongest_line_percent_of_area": 33, "strongest_line_efficiency_1e-9_per_cm_per_sr": 3500, "total_efficiency_1e-9_per_cm_per_sr": 11000, "lines": [{"frequency_cm-1": 69, "symmetry": "E", "area_percent_of_strongest": 58, "kinetic_energy_and_motion": "Se 63%, Zn 16%, Sn 16%"}, {"frequency_cm-1": 88, "symmetry": "B", "area_percent_of_strongest": 12, "kinetic_energy_and_motion": "Se 59%, Sn 22%"}, {"frequency_cm-1": 99, "symmetry": "E", "area_percent_of_strongest": 28, "kinetic_energy_and_motion": "Se 63%, Sn 18%"}, {"frequency_cm-1": 103, "symmetry": "B", "area_percent_of_strongest": 3, "kinetic_energy_and_motion": "Se 46%, Zn 42%"}, {"frequency_cm-1": 127, "symmetry": "A", "area_percent_of_strongest": 73, "kinetic_energy_and_motion": "Se 100%"}, {"frequency_cm-1": 174, "symmetry": "A", "area_percent_of_strongest": 3, "kinetic_energy_and_motion": "Se 100%"}, {"frequency_cm-1": 182, "symmetry": "B", "area_percent_of_strongest": 4, "kinetic_energy_and_motion": "Se 62%, Zn 38%; stretches Zn–Se"}, {"frequency_cm-1": 198, "symmetry": "A", "area_percent_of_strongest": 100, "kinetic_energy_and_motion": "Se 100%; stretches Sn–Se"}, {"frequency_cm-1": 205, "symmetry": "E", "area_percent_of_strongest": 7, "kinetic_energy_and_motion": "Zn 57%, Se 41%; stretches Zn–Se"}, {"frequency_cm-1": 229, "symmetry": "E", "area_percent_of_strongest": 11, "kinetic_energy_and_motion": "Se 57%, Sn 42%; stretches Sn–Se"}, {"frequency_cm-1": 243, "symmetry": "B", "area_percent_of_strongest": 5, "kinetic_energy_and_motion": "Se 55%, Sn 44%; stretches Sn–Se"}, {"frequency_cm-1": 266, "symmetry": "E", "area_percent_of_strongest": 3, "kinetic_energy_and_motion": "Mg 83%, Se 16%"}, {"frequency_cm-1": 300, "symmetry": "B", "area_percent_of_strongest": "<1", "kinetic_energy_and_motion": "Mg 79%, Se 18%"}], "optical_modes_by_where_symmetry_allows_them": {"Raman": "3A", "Raman and infrared": "5B + 5E"}, "mean_electronic_permittivity": 6.24}, "ground_state": {"method": "r²SCAN+rVV10", "program": "dft", "energy_above_hull_meV_per_atom": 43, "magnetic_order": "none"}, "notes_on_the_results": {"notes": ["The line at 127 cm⁻¹ is 73% as strong as the strongest, so the calculation's error could make them change places.", "In the vibration at 198 cm⁻¹, with the largest move of an atom taken as 0.1 Å, the first-order changes of length include +0.05 Å for Zn–Se (2.46 Å long), −0.10 Å for Sn–Se (2.54 Å long) and +0.02 Å for Mg–Se (2.58 Å long).", "With a least direct gap of only 1.70 eV in r²SCAN+rVV10, the Raman strengths are rough, and in our test a gap of 1.2 eV gave ZnO the wrong strongest line. They grow fast as a gap narrows, so any error in the gap shows in them, and a laser of 2.33 eV that is near the real gap, or above it, gives other strengths, by resonance.", "Polar modes are given at their transverse frequencies, with only the Raman area that is scattered within about 15 cm⁻¹ of those. Their longitudinal and oblique waves scatter at other frequencies, up to 316 cm⁻¹, and are left out of the lines, the total and the shares."]}, "run_times": {"this_property": ["r²SCAN+rVV10 finite-difference Γ-point phonons with their ground state (7 atoms, 75 k-points): 41 s on 16 vCPUs (AMD EPYC).", "r²SCAN DFPT permittivity and Born charges with their ground state (7 atoms, 75 k-points, 7×7×7 k-mesh for the density and further k-points of its own for the field's response): 43 s on 16 vCPUs (AMD EPYC).", "r²SCAN DFPT Raman tensors and χ⁽²⁾ with their ground state (7 atoms, 4×4×4 k-mesh, 7×7×7 k-mesh for the density and further k-points of its own for the field's response): 7.6 min on 16 vCPUs (Intel Xeon).", "Together these used 2.4 vCPU-hours."]}}